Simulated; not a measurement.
{"formula": "AgPbSeF", "space_group": "P4/nmm", "property": "relaxed structure and formation energy", "method": {"name": "r²SCAN", "program": "dft", "known_error": "On compounds other than oxides and halides in our tests, it missed measured formation enthalpies by 0.06 eV per atom and volumes by 1.6% on average. Its competing phases and elements may have used any of our builds. Put on one zero, their energies agreed within 0.13 meV per atom in nine of ten, but about one magnetic run in fifty ended in another state."}, "notes": ["A learned potential took the relaxation's first steps, and DFT finished it. No distortion of lower symmetry was looked for, except any that an order of spins or orbitals brings, so the crystal may be unstable against one.", "The values with spin–orbit coupling rest on a further run, with no atom moved. All the others leave it out. In our tests on four compounds of Pb, formation energies lay 0.12 eV per atom below measured enthalpies on average without the coupling, and 0.03 below with it.", "The hull is built from a list of measured and predicted phases of these elements, in the same method. Most of those were relaxed by a learned potential and then loosely by DFT, which in a few left the potential's cell as it was.", "In our tests the cohesive energies of 22 transition metals missed by 0.4 eV per atom on average, and a compound carries its elements' errors in proportion.", "Without spin–orbit coupling, which lowers free atoms of Tl, Pb, Bi and Po, the cohesive energy is too high.", "The formation energy is relative to fcc Ag, fcc Pb, trigonal Se and F₂ molecules.", "Our list of phases has no other structure of this formula, so none was compared.", "r²SCAN puts Cu's and Ag's filled d levels too high, so such a compound's gap is typically 0.6 to 1.1 eV too narrow, and can close.", "With spin–orbit coupling a gap in r²SCAN is usually too narrow, so it needn't be nearer the real one than the gap without."], "structure": {"origin_choice": 2, "cell": {"a": 4.127, "c": 9.53}, "sites": [["Ag", "2a", 0.75, 0.25, 0], ["Pb", "2c", 0.25, 0.25, 0.3436], ["Se", "2c", 0.25, 0.25, 0.8038], ["F", "2b", 0.75, 0.25, 0.5]], "relaxed_in": "r²SCAN", "before_relaxation": {"source": "a calculated one, made by putting other elements into a structure from the Materials Project or the Crystallography Open Database and relaxing it with the learned potential PET-OMat", "space_group": "P4/nmm", "origin_choice": 2, "cell": {"a": 4.167, "c": 9.594}, "sites": [["Ag", "2a", 0.75, 0.25, 0], ["Pb", "2c", 0.25, 0.25, 0.3408], ["Se", "2c", 0.25, 0.25, 0.8047], ["F", "2b", 0.75, 0.25, 0.5]]}}, "values": {"formation_energy_eV_per_atom": -1.174, "energy_above_hull_meV_per_atom": 4, "cohesive_energy_eV_per_atom": 3.45, "band_gap_eV": 1.53, "gap_is_direct": false, "least_direct_gap_eV": 1.95, "density_g_per_cm3": 8.45, "volume_Å3_per_atom": 20.29, "magnetic_order": "none", "formation_energy_with_spin_orbit_eV_per_atom": -1.094, "band_gap_with_spin_orbit_eV": 1.36, "least_direct_gap_with_spin_orbit_eV": 1.75, "dimensions_of_bonding": 3, "is_polar": false, "nearest_neighbours_Å": {"Pb–F": 2.55, "Ag–Se": 2.78}, "neighbours": {"Ag": "4 Se at 2.78 Å and 4 Ag at 2.92 Å [AgSe₄ tetrahedron, angles 96 to 117°]", "Pb": "4 F at 2.55 Å and 4 Se at 3.24 Å [PbF₄Se₄ square antiprism]", "Se": "4 Ag at 2.78 Å and 4 Pb at 3.24 Å", "F": "4 Pb at 2.55 Å"}, "shortest_distances_of_other_pairs_Å": {"Ag–Pb": 3.87}, "lowest_mixture_of_other_formulas": [{"formula": "Ag2Se", "space_group": "P2_12_12_1", "share_of_atoms": 0.375, "formation_energy_eV_per_atom": -0.132, "structure_is_from": "the Materials Project"}, {"formula": "PbF2", "space_group": "Fm-3m", "share_of_atoms": 0.375, "formation_energy_eV_per_atom": -2.557, "structure_is_from": "the Materials Project"}, {"formula": "PbSe", "space_group": "Fm-3m", "share_of_atoms": 0.25, "formation_energy_eV_per_atom": -0.676, "structure_is_from": "the Materials Project"}], "energy_above_that_mixture_meV_per_atom": 4}, "notes_on_the_results": {"notes": ["Through its 4 Se, Ag shares edges with 4 Ag and 4 Pb, and corners with 4 Ag (Ag–Se–Ag 96°) and 8 Pb. Through its 4 Se and 4 F, Pb shares faces with 4 Pb, edges with 4 Ag and 4 Pb, and corners with 8 Ag and 4 Pb.", "The strongest bonds, judged by their lengths, form layers, but the longer bonds between those, of which the shortest is Pb–Se at 3.24 Å, add up to enough for the network to count as three-dimensional.", "The relaxed crystal is itself among the listed phases, one from OQMD.", "No moments survive from a start with parallel spins.", "The band gap is indirect, from a point near k = (0.18, 0.18, 0.02) to Γ. The least direct gap lies at a point near k = (0.34, 0, 0.5). Here k is in the reciprocal axes of the conventional cell."]}, "run_times": {"relaxation_and_ground_state": ["r²SCAN single point, 2 runs (8 atoms): 4 s (32 k-points) and 12 s (64 k-points, spin-polarised) on 4 vCPUs.", "r²SCAN relaxation, 2 runs (8 atoms): 12 s (256 k-points, 5 steps) and 13 s (64 k-points, 6 steps) on 4 vCPUs.", "r²SCAN single point with band energies, 3 runs (8 atoms, 64 k-points): from 7 s (bands at 59 k-points) to 12 s (bands at 51 k-points) on 4 vCPUs, summing to 30 s.", "r²SCAN+SOC single point with band energies (8 atoms, 32 k-points, bands at 13 k-points): 15 s on 4 vCPUs (Intel Xeon).", "r²SCAN+SOC single point with band energies (8 atoms, 32 k-points, with a search for the band edges over many further k-points): 6 s on 16 vCPUs (Intel Xeon).", "Together these used 7.3 vCPU-minutes."]}}